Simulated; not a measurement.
{"formula": "HfV2", "space_group": "I4/mmm", "property": "relaxed structure and formation energy", "method": {"name": "r²SCAN", "program": "dft", "known_error": "On magnetic metals in our tests, it missed measured formation enthalpies by 0.08 eV per atom and volumes by 2% on average. Its competing phases and elements may have used any of our builds. Put on one zero, their energies agreed within 0.13 meV per atom in nine of ten, but about one magnetic run in fifty ended in another state."}, "notes": ["A learned potential took the relaxation's first steps, and DFT finished it. No distortion of lower symmetry was looked for, except any that an order of spins or orbitals brings, so the crystal may be unstable against one.", "The values with spin–orbit coupling rest on a further run, with no atom moved and the spins started along c. All the others leave it out.", "The hull is built from a list of measured and predicted phases of these elements, in the same method. Most of those were relaxed by a learned potential and then loosely by DFT, which in a few left the potential's cell as it was.", "In our tests the cohesive energies of 22 transition metals missed by 0.4 eV per atom on average, and a compound carries its elements' errors in proportion.", "The states at the Fermi level are averaged over about 0.1 eV.", "The formation energy is relative to hcp Hf and bcc V.", "r²SCAN can give a metal moments that are too large, or that the real one lacks, and can choose the wrong order.", "r²SCAN's large moments on V made several metals' volumes over 5% too large in our tests."], "caution": "Some of these results are doubtful; see the notes after them.", "values": {"formation_energy_eV_per_atom": 0.007, "energy_above_hull_meV_per_atom": 7, "cohesive_energy_eV_per_atom": 5.23, "band_gap_eV": 0.0, "states_at_fermi_level_per_eV_per_atom": 0.89, "unenhanced_sommerfeld_coefficient_mJ_per_K2_per_mol_of_atoms": 2.1, "density_g_per_cm3": 8.97, "volume_Å3_per_atom": 17.31, "magnetic_order": "antiferromagnetic", "kind_of_order_is_decided_in_this_method": true, "net_moment_μB_per_formula_unit": 0.0, "formation_energy_with_spin_orbit_eV_per_atom": 0.003, "band_gap_with_spin_orbit_eV": 0.0, "states_at_fermi_level_with_spin_orbit_per_eV_per_atom": 0.9, "dimensions_of_bonding": 3, "is_polar": false, "nearest_neighbours_Å": {"V–V": 2.73, "Hf–V": 2.87}, "neighbours": {"Hf": "10 V (8 at 2.87 and 2 at 3.22 Å) and 4 Hf at 3.24 Å", "V": "8 V (4 at 2.73 and 4 at 3.24 Å) and 5 Hf (4 at 2.87 and 1 at 3.22 Å)"}, "lowest_mixture_of_other_formulas": [{"formula": "V", "share_of_atoms": 0.667}, {"formula": "Hf", "share_of_atoms": 0.333}], "energy_above_that_mixture_meV_per_atom": 7}, "measured": ["Measured on HfV2 (Laves phase, Fd-3m): Sommerfeld coefficient 21.7 mJ/(K²·mol of atoms).", "Measured on HfV2 (C15 Laves (MgCu2 type), Fd-3m): band gap 0 eV (a metal, no gap).", "Measured on HfV2 (Laves C15, Fd-3m): density 9.3 g/cm³.", "Measured on HfV2 (Fd-3m): volume 16.97 Å³/atom (diffraction).", "Measured on HfV2 (Fd-3m): volume 16.87 Å³/atom (diffraction)."], "structure": {"cell": {"a": 3.239, "c": 9.898}, "sites": [["Hf", "2a", 0, 0, 0], ["V", "4e", 0, 0, 0.325]], "relaxed_in": "r²SCAN", "before_relaxation": {"source": "a calculated one from the Alexandria database", "space_group": "I4/mmm", "cell": {"a": 3.17, "c": 9.801}, "sites": [["Hf", "2a", 0, 0, 0], ["V", "4e", 0, 0, 0.3096]]}}, "notes_on_the_results": {"notes": ["Another structure of this formula, one built by analogy with a form of ZrV₂, in space group P6_3/mmc, lies 13 meV per atom above the crystal.", "Another structure of this formula, a measured one (COD 1538991) in space group Fd-3m, lies 33 meV per atom above the crystal.", "In its magnetic order, a distortion strains the crystal by up to 1.6%, which is averaged out in the structure that is given."]}, "run_times": {"relaxation_and_ground_state": ["The learned potential PET-OMat, first guess at the structure, which DFT may not use (3 atoms): 6 s on 4 vCPUs (AMD EPYC).", "r²SCAN single point, 20 runs: from 5 s (3 atoms, 864 k-points, light settings) to 47 s (6 atoms, 900 k-points, spin-polarised) on 4 vCPUs (Intel Xeon), summing to 5.5 min.", "r²SCAN single point, 2 runs (6 atoms, 576 k-points, spin-polarised, light settings): 7 to 8 s each on 16 vCPUs (AMD EPYC).", "r²SCAN relaxation, 4 runs (3 atoms, 800 k-points): from 10 s (6 steps) to 33 s (spin-polarised, 7 steps) on 4 vCPUs (Intel Xeon), summing to 98 s.", "r²SCAN relaxation, 3 runs: from 10 s (3 atoms, 4,608 k-points, 4 steps) to 32 s (6 atoms, 420 k-points, spin-polarised, 10 steps) on 16 vCPUs, summing to 52 s.", "r²SCAN single point with band energies (6 atoms, 900 k-points, bands at 342 k-points, spin-polarised): 19 s on 16 vCPUs (Intel Xeon).", "r²SCAN single point with density of states (6 atoms, 300 k-points, 2,400-point k-mesh for the density of states, spin-polarised): 10 s on 16 vCPUs (Intel Xeon).", "r²SCAN+SOC single point with density of states (6 atoms, 300 k-points, 2,400-point k-mesh for the density of states): 36 s on 16 vCPUs (Intel Xeon).", "Together these used 64 vCPU-minutes."]}}